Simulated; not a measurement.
{"formula": "La4PTeS2", "space_group": "P2/m", "property": "electric field gradients and quadrupole couplings", "method": {"name": "r²SCAN+rVV10", "program": "dft", "known_error": "In our tests on 74 crystals, 83 quadrupole couplings of various elements lay typically 10% from the measured ones, and within 25% four times in five, though small ones can be far off."}, "notes": ["The gradients are for atoms at rest. Vzz is the tensor's principal value of largest size. A coupling is the size of eQVzz/h, for the isotope's tabulated quadrupole moment Q (Stone, IAEA, INDC(NDS)-0833, 2021). A site's number counts its element's sites in the structure's order.", "Spin–orbit coupling is left out, which can move the gradients at and beside Te. In our tests it moved some heavy elements' by next to nothing, and Bi's in Bi₂Se₃ by over half."], "caution": "Some of these results are doubtful; see the notes after them.", "values": {"sites": {"La1": {"Vzz_1e21_V_per_m2": -1.03, "asymmetry": 0.1, "Vzz_axis": "at 77° to its shortest bond (to S)", "isotope": "139La", "quadrupole_coupling_size_MHz": 5.12, "highest_NQR_line_MHz": 1.1}, "La2": {"Vzz_1e21_V_per_m2": 1.58, "asymmetry": 0.66, "Vzz_axis": "at 17° to its shortest bond (to S)", "isotope": "139La", "quadrupole_coupling_size_MHz": 7.89, "highest_NQR_line_MHz": 1.61}, "P": {"Vzz_1e21_V_per_m2": 0.38, "asymmetry": 0.77}, "Te": {"Vzz_1e21_V_per_m2": 2.02, "asymmetry": 0.59}, "S1": {"Vzz_1e21_V_per_m2": 0.51, "asymmetry": 0.69, "isotope": "33S", "quadrupole_coupling_size_MHz": 0.854, "highest_NQR_line_MHz": 0.46}, "S2": {"Vzz_1e21_V_per_m2": -0.67, "asymmetry": 0.62, "isotope": "33S", "quadrupole_coupling_size_MHz": 1.13, "highest_NQR_line_MHz": 0.599}}}, "structure": {"cell": {"a": 7.373, "b": 4.26, "c": 7.528, "beta": 109.21}, "sites": [["La", "2m", 0.2698, 0, 0.7766], ["La", "2n", 0.2554, 0.5, 0.2335], ["P", "1a", 0, 0, 0], ["Te", "1f", 0, 0.5, 0.5], ["S", "1e", 0.5, 0.5, 0], ["S", "1g", 0.5, 0, 0.5]], "relaxed_in": "r²SCAN+rVV10", "starting_structure": "a calculated one from the Alexandria database"}, "ground_state": {"method": "r²SCAN+rVV10", "program": "dft", "energy_above_hull_meV_per_atom": 43, "magnetic_order": "none"}, "notes_on_the_results": {"notes": ["At La1, a coarser mesh of k-points changes the gradient by 5%.", "At P, Te, S1 and S2, a coarser mesh of k-points may change the gradient by up to a quarter, or by 0.04 × 10²¹ V/m² where it is small."]}, "run_times": {"this_property": ["r²SCAN+rVV10 single point with electric field gradients, 2 runs (8 atoms): 20 s (864 k-points) and 34 s (1,760 k-points) on 16 vCPUs (AMD EPYC)."]}}